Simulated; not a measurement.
{"formula": "Ti2MnRh3", "space_group": "Cmmm", "property": "electric field gradients and quadrupole couplings", "method": {"name": "r²SCAN", "program": "dft", "known_error": "In our tests on 74 crystals, none a known magnet or with a U, 83 quadrupole couplings lay typically 10% from the measured ones, but small ones can be far off, and in four salts with nearly degenerate d orbitals Fe's Mössbauer splittings were mostly 1.6 to 3 times too large."}, "notes": ["The gradients are for atoms at rest. Vzz is the tensor's principal value of largest size. A coupling is the size of eQVzz/h, for the isotope's tabulated quadrupole moment Q (Stone, IAEA, INDC(NDS)-0833, 2021). A site's number counts its element's sites in the structure's order.", "The gradients are those of the magnetic state, whose order, uneven filling of the orbitals or slight distortion can give a site a gradient or an asymmetry that the structure's symmetry forbids. Where it makes a site's atoms differ, the largest is given. An NQR line leaves out the hyperfine field of that order, which would split it.", "The remaining notes are on the crystal's structure and ground state.", "r²SCAN can give a metal moments that are too large, or that the real one lacks, and can choose the wrong order."], "caution": "Some of these results are doubtful; see the notes after them.", "structure": {"cell": {"a": 4.222, "b": 12.599, "c": 3.261}, "sites": [["Ti", "4i", 0, 0.3378, 0], ["Mn", "2a", 0, 0, 0], ["Rh", "2c", 0.5, 0, 0.5], ["Rh", "4j", 0, 0.1701, 0.5]], "relaxed_in": "r²SCAN", "starting_structure": "a calculated one from the Alexandria database"}, "values": {"sites": {"Ti": {"Vzz_1e21_V_per_m2": -0.97, "asymmetry": 0.84, "isotope": "49Ti", "quadrupole_coupling_size_MHz": 5.79, "highest_NQR_line_MHz": 1.15}, "Mn": {"Vzz_1e21_V_per_m2": 0.83, "asymmetry": 0.04, "Vzz_axis": "along b", "isotope": "55Mn", "quadrupole_coupling_size_MHz": 6.61, "highest_NQR_line_MHz": 1.98}, "Rh1": {"Vzz_1e21_V_per_m2": -6.12, "asymmetry": 0.27}, "Rh2": {"Vzz_1e21_V_per_m2": 4.06, "asymmetry": 0.86}}}, "ground_state": {"method": "r²SCAN", "program": "dft", "energy_above_hull_meV_per_atom": 12, "magnetic_order": "ferromagnetic"}, "notes_on_the_results": {"notes": ["By Löwdin's projections, Mn's d orbitals hold 5.49 electrons, and dxy + dx²−y² − (dxz + dyz)/2 − dz² is 0.00, with z along the axis of Vzz. These counts move charge from anions to cations, so they compare only between sites with like neighbours, and to about 0.03 electron. A positive imbalance makes Vzz more positive, but uneven p orbitals, which aren't counted, often outweigh it.", "At Ti, Rh1 and Rh2, a coarser mesh of k-points may change the gradient by up to a quarter, or by 0.04 × 10²¹ V/m² where it is small.", "Where the asymmetry is near 1, Vzz's sign and axis say little."]}, "run_times": {"this_property": ["r²SCAN single point with electric field gradients, 2 runs (6 atoms, spin-polarised): 38 s (2,100 k-points) and 81 s (4,480 k-points) on 16 vCPUs (AMD EPYC).", "r²SCAN single point (6 atoms, 960 k-points, spin-polarised): 82 s on 4 vCPUs (AMD EPYC).", "Together these used 37 vCPU-minutes."]}}